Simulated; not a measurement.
{"formula": "BaZnMnF7", "space_group": "P2_1/c", "property": "electric field gradients and quadrupole couplings", "method": {"name": "r²SCAN+U (U = 1.7 eV on Mn)", "program": "dft", "known_error": "In our tests on 74 crystals, none a known magnet or with a U, 83 quadrupole couplings lay typically 10% from the measured ones, but small ones can be far off, and in four salts with nearly degenerate d orbitals Fe's Mössbauer splittings were mostly 1.6 to 3 times too large."}, "notes": ["The gradients are for atoms at rest. Vzz is the tensor's principal value of largest size. A coupling is the size of eQVzz/h, for the isotope's tabulated quadrupole moment Q (Stone, IAEA, INDC(NDS)-0833, 2021). A site's number counts its element's sites in the structure's order.", "The gradients are those of the magnetic state, whose order, uneven filling of the orbitals or slight distortion can give a site a gradient or an asymmetry that the structure's symmetry forbids. Where it makes a site's atoms differ, the largest is given. An NQR line leaves out the hyperfine field of that order, which would split it.", "The remaining notes are on the crystal's structure and ground state.", "In our tests on five chlorides and bromides, the gap in r²SCAN with a U was up to 1.5 eV too narrow. We have tested no fluoride, whose gap may be several eV too narrow.", "r²SCAN+U can choose the wrong magnetic order, or give one to a crystal that really has none."], "caution": "Some of these results are doubtful; see the notes after them.", "values": {"sites": {"Ba": {"Vzz_1e21_V_per_m2": -7.01, "asymmetry": 0.62, "isotope": "137Ba", "quadrupole_coupling_size_MHz": 40.0, "highest_NQR_line_MHz": 21.2}, "Zn": {"Vzz_1e21_V_per_m2": 4.21, "asymmetry": 0.48, "isotope": "67Zn", "quadrupole_coupling_size_MHz": 12.4, "highest_NQR_line_MHz": 3.58}, "Mn": {"Vzz_1e21_V_per_m2": -7.29, "asymmetry": 0.7, "Vzz_axis": "at 88° to its shortest bond (to F)", "isotope": "55Mn", "quadrupole_coupling_size_MHz": 58.2, "highest_NQR_line_MHz": 16.2}, "F1": {"Vzz_1e21_V_per_m2": -3.62, "asymmetry": 0.6}, "F2": {"Vzz_1e21_V_per_m2": 6.07, "asymmetry": 0.46}, "F3": {"Vzz_1e21_V_per_m2": 10.0, "asymmetry": 0.57}, "F4": {"Vzz_1e21_V_per_m2": 10.2, "asymmetry": 0.1}, "F5": {"Vzz_1e21_V_per_m2": 7.18, "asymmetry": 0.87}, "F6": {"Vzz_1e21_V_per_m2": 11.2, "asymmetry": 0.19}, "F7": {"Vzz_1e21_V_per_m2": 6.4, "asymmetry": 0.77}}}, "structure": {"cell": {"a": 5.715, "b": 9.846, "c": 9.446, "beta": 93.96}, "sites": [["Ba", "4e", 0.2293, 0.1863, 0.4985], ["Zn", "4e", 0.193, 0.5986, 0.3112], ["Mn", "4e", 0.3086, 0.6115, 0.6904], ["F", "4e", 0.0198, 0.7213, 0.7585], ["F", "4e", 0.1157, 0.5396, 0.1207], ["F", "4e", 0.1386, 0.0451, 0.1325], ["F", "4e", 0.239, 0.6886, 0.5116], ["F", "4e", 0.3685, 0.0606, 0.8797], ["F", "4e", 0.3893, 0.5405, 0.8643], ["F", "4e", 0.471, 0.7234, 0.2532]], "relaxed_in": "r²SCAN+U (U = 1.7 eV on Mn)", "starting_structure": "a calculated one from the Materials Project"}, "ground_state": {"method": "r²SCAN+U", "program": "dft", "energy_above_hull_meV_per_atom": 7, "magnetic_order": "ferromagnetic", "kind_of_order_is_decided_in_this_method": false}, "notes_on_the_results": {"notes": ["By Löwdin's projections, Mn's d orbitals hold 4.87 electrons, and dxy + dx²−y² − (dxz + dyz)/2 − dz² is −0.51, with z along the axis of Vzz. These counts move charge from anions to cations, so they compare only between sites with like neighbours, and to about 0.03 electron. A positive imbalance makes Vzz more positive, but uneven p orbitals, which aren't counted, often outweigh it.", "Where the asymmetry is near 1, Vzz's sign and axis say little.", "The remaining notes are on the crystal's structure and ground state.", "The magnetic order is undecided, since the lowest states are too close to rank with confidence.", "The gap depends on the order: in r²SCAN+U and on the same k-points, another state, with opposed spins and no net moment, has a gap that is 0.09 eV wider.", "The electrons with a U may settle in several states, and this is the lowest that a search found in this cell."]}, "run_times": {"this_property": ["r²SCAN+U single point with electric field gradients (40 atoms, 84 k-points, spin-polarised): 1.9 min on 16 vCPUs (AMD EPYC).", "r²SCAN+U single point (40 atoms, 84 k-points, spin-polarised): 1.7 min on 16 vCPUs (AMD EPYC).", "Together these used 58 vCPU-minutes."]}}